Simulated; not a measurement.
{"formula": "Sr2MgReO6", "space_group": "C2/m", "property": "optical response and colour of a metal", "method": {"name": "r²SCAN", "program": "dft", "known_error": "In our tests on 21 metals, its reflectance near 633 nm missed the measured one by 4 percentage points in the median, but by 19 to 28 in copper, TiN and AuAl₂, and in an earlier test by 38 in VN."}, "notes": ["The spectrum is that of independent particles, without local fields or spin–orbit coupling. The free electrons' damping isn't calculated, but taken as 0.1 eV. The transitions between bands are smeared by 0.1 eV, and their lifetimes, which would smooth peaks and dips, are left out.", "A reflectance is a flat surface's at normal incidence, and the colour is that of its mirror reflection in daylight. They and ε are means over polarisations. The film is free-standing and has that mean ε, and the sunlight is AM1.5G. The sphere is far smaller than the wavelength, and a value for a range is a mean over photon energy.", "These are the figures of the magnetic order that is given, and can change much with that order. The plasma energy and colour can be far off if the moments are false.", "The lowest plasmon is taken as the first energy at which ε₁ rises through zero with an ε₂ under 2, or under 5 if that zero is sharp. The strongest peak of energy loss can lie far higher.", "The remaining notes are on the crystal's structure and ground state.", "Without a U, r²SCAN can turn an insulating oxide or halide with moments into a metal.", "The magnetic orders were compared without spin–orbit coupling, which is strong on Re, and can change which is lowest.", "r²SCAN can give a metal moments that are too large, or that the real one lacks, and can choose the wrong order."], "structure": {"cell": {"a": 9.651, "b": 5.559, "c": 5.601, "beta": 125.41}, "sites": [["Sr", "4i", 0.2499, 0, 0.749], ["Mg", "2a", 0, 0, 0], ["Re", "2d", 0, 0.5, 0.5], ["O", "4i", 0.2586, 0, 0.2182], ["O", "8j", 0.0206, 0.2582, 0.2795]], "relaxed_in": "r²SCAN", "starting_structure": "a measured one from the Crystallography Open Database"}, "values": {"unscreened_plasma_energy_of_free_electrons_eV": 1.68, "least_unscreened_plasma_energy_over_polarisations_eV": 1.45, "polarisation_of_plasmon_and_onset": "in the direction in which the crystal conducts best", "lowest_plasmon_eV": 1.03, "interband_onset_eV": null, "width_of_clear_window_above_plasmon_eV": 2.05, "reflectance_percent": {"450 nm": 18, "550 nm": 14, "633 nm": 12, "650 nm": 11}, "permittivity_at_633_nm": {"ε1": 4.2, "ε2": 0.04}, "interband_ε2": {"0.5 eV": 3.8, "0.75 eV": 0.48, "1 eV": 0.06, "1.25 eV": 0.0, "1.5 eV": 0.0, "2 eV": 0.0, "3 eV": 0.54, "5 eV": 2.7}, "colour_CIELAB": {"L*": 44, "a*": 0, "b*": -9, "C*": 9}, "sunlight_absorbed_by_an_opaque_piece_percent": 80, "daylight_through_a_10_nm_film_percent": 95, "width_of_hyperbolic_range_eV": 0.01, "absorption_of_a_small_sphere_in_water_um2_per_um3": {"400 to 700 nm": 0.39, "700 to 1350 nm": 1.1}, "mean_interband_ε2_from_800_to_2500_nm": 0.44}, "ground_state": {"method": "r²SCAN", "program": "dft", "energy_above_hull_meV_per_atom": 0, "magnetic_order": "ferromagnetic"}, "notes_on_the_results": {"notes": ["The free electrons' plasma energy is 1.68 eV (1.9 along b, 1.7 at 8° from c and 1.5 nearly perpendicular to the bc plane). The plasmon is given for light polarised in the direction in which the crystal conducts best. With the transitions between bands, the lowest plasmon lies at 1.03 eV, where that polarisation's ε₁ rises through zero and ε₂, with the free electrons' part, is 0.35.", "Up to 8 eV, the mean ε₂ of the transitions between bands has a local peak of 6.4 at 4.0 eV. For light polarised in the direction in which the crystal conducts best, the ε₂ of the transitions between bands is already over 1 at 0.3 eV, the lowest energy that is looked at, so no onset is given. But it falls under 1 higher up. Counting only energies below 5 eV, it stays there longest from 0.57 eV, and that stretch ends at 3.08 eV. It stays under 1 from the plasmon up to 3.08 eV, which is a clear window of 2.05 eV.", "Between 0.5 and 5 eV, a small sphere of it in water absorbs with its most prominent peak at 0.80 eV, where its cross-section for each volume is 72 μm² per μm³ and ε is −3.5 + 0.89i for the polarisation that absorbs most. The sphere's plasmon needs ε₁ near −3.5 and a small ε₂.", "From 0.95 eV to 1.02 eV, ε₁ is negative for one polarisation and positive for another. But to count as hyperbolic it has to be larger in size than ε₂ in both, and no such range is 0.05 eV wide. Within that stretch it comes nearest at 0.98 eV, where ε is −0.45 + 0.35i at 55° from c and 0.37 + 0.34i at 19° from a.", "The remaining notes are on the crystal's structure and ground state.", "The crystal's relaxation began in space group I4/mmm with 10 atoms in the primitive cell, and didn't keep that symmetry.", "The ground state's Fermi level lies about 0.5 eV above a gap of about 1.9 eV, with 1 electron between them for every 10 atoms."]}, "run_times": {"this_property": ["r²SCAN single point with independent-particle optics (10 atoms, 700 k-points, 55 empty bands, spin-polarised): 62 min on 16 vCPUs (AMD EPYC)."]}}